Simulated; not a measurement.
{"material": "amorphous SiO₂/largely crystalline HfO₂ with an oxide layer of 75% Mo and 25% Ba", "family": "dipole layers between amorphous silica and largely crystalline hafnia", "design": {"dopant": "Mo", "codopant": "Ba", "share": 25}, "added_cations_1e14_per_cm2": {"Ba": 1.81, "Mo": 5.44}, "method": "Learned potentials made this structure. NEP89 quenched the two films, and PET-MAD relaxed them, and then, with every mass set to 25 u, melted the middle of the stack at 5000 K, held it at 3200 K for 4.5 ps, cooled it to 1400 K in 9 ps and then to 100 K, and relaxed it. r²SCAN at 500 eV (PAW, Γ point, dipole correction) then relaxed it for up to 12 steps, towards 0.12 eV/Å. Atoms tagged 0 stayed where the potentials put them, and those tagged 2 moved as one body. The undoped stacks' and crystalline oxides' values were calculated beforehand in the DFT code, with the same PAW files. A threshold shift is the vacuum step of a blank, which is the same stack with a layer of HfO₂, less this stack's.", "check_against_measurements": "This method missed its check: for six elements, differences between mean shifts were 0.32 V off, where 0.25 was allowed and predicting no change gives 0.44. That supports a large change's direction, and not its size. The other quantities are unchecked. No measured shift was compared for Ba. No measured shift was compared for Mo.", "limits": "There is no silicon channel, gate metal or fixed charge, and the layer was put at the interface by hand. The potentials have no explicit long-range electrostatics. PET-MAD's energies favour large dipoles more than r²SCAN's do, so it probably exaggerates differences between layers. The slab's free faces can set its gap. The melt's height is fixed by an assumed volume for each oxide, which the added thickness mostly repeats.", "note": "This is one small glass. Its step scatters from glass to glass by 0.6 to 1.2 V, depending on the layer, so only the mean of many is a prediction. A state's shares are as the DFT code divides it among the atoms, and another division would give other shares.", "zero_of_the_shifts": "The blank only adds HfO₂ to HfO₂, which should shift nothing, yet its vacuum step lies 0.26 ± 0.05 V from that of the stack with no layer, for an unknown cause. So the zero of these shifts is unsure by about that much, and those from the blank were mostly more negative than the measured ones.", "threshold_shift_of_all_cells_V": {"mean": -0.727, "standard_error": 0.089, "cells": 125, "mean_from_the_stack_with_no_layer": -0.458}, "r2SCAN": {"vacuum_step_hafnia_less_silica_eV": 1.208, "slab_gap_eV": 2.126, "highest_filled_state_shares": {"O": 0.95, "Si": 0.0, "Hf": 0.05, "Mo": 0.0, "Ba": 0.0}, "lowest_empty_state_shares": {"O": 0.36, "Si": 0.0, "Hf": 0.04, "Mo": 0.6, "Ba": 0.0}, "threshold_shift_V": -2.597, "largest_force_left_eV_per_angstrom": 0.093, "dopants": {"Ba": {"effective_coordination_number": 5.61, "oxygen_bond_angstrom": 2.732, "share_of_its_oxygens_on_Si": 0.15, "share_of_its_oxygens_on_Hf": 0.46}, "Mo": {"effective_coordination_number": 4.34, "oxygen_bond_angstrom": 1.803, "share_of_its_oxygens_on_Si": 0.0, "share_of_its_oxygens_on_Hf": 0.56}}, "Si_O_Si_bridges": 48, "oxygens_on_one_Si": 0, "O_O_bonds": 0}, "structure_from_the_learned_potentials": {"cell_angstrom": [10.5, 10.5, 31.0], "elements": "O O O Si O O Si Si O O O O O O Si O O Si Si O O O Si O O Si Si Si Si O O O Si Si O O O O O O O O O Si O Si O O O O O O Si Si Si O Si O Si O Si O O Si O Si Si O O O O O O O Hf O O O Hf O O O Hf O O O O Hf Hf Hf O Hf Hf Hf O Hf Hf O Hf O Hf Hf O O O Hf Hf O O O O O Hf O O O Hf O O O Hf Hf O Hf O Hf Hf O O O O O O O O O Hf O O O O O O O Mo Mo O O O O Mo O Mo O Ba Mo Mo O O Ba O O O O O O O O O O O O", "tags": "0010101110110011100001100000111101010111100011001100110001111111000011002121222112111212221121211121112122122111121222122221211111122211222212121111111111111111111111111111", "positions_angstrom": [[1.993, 1.491, 9.082], [4.124, 2.274, 7.686], [2.179, 8.675, 12.641], [9.264, 4.665, 6.161], [8.822, 9.232, 10.461], [5.684, 2.677, 5.654], [4.726, 10.042, 9.719], [3.734, 3.952, 11.41], [7.896, 1.09, 10.333], [8.797, 4.752, 7.716], [7.471, 8.068, 12.36], [0.896, 5.701, 9.865], [2.145, 7.383, 8.146], [10.11, 0.345, 8.838], [6.443, 5.21, 10.842], [10.072, 8.816, 12.689], [3.518, 3.625, 9.858], [0.971, 0.713, 8.075], [4.201, 2.12, 6.08], [4.209, 0.537, 5.718], [8.827, 8.846, 6.171], [3.696, 2.585, 12.261], [8.645, 10.459, 9.419], [0.707, 1.694, 6.792], [6.186, 9.282, 6.15], [2.077, 8.446, 6.913], [9.853, 7.606, 6.481], [4.667, 9.713, 6.538], [4.645, 1.33, 11.936], [4.792, 8.045, 12.381], [7.853, 4.988, 11.681], [6.601, 4.513, 9.399], [0.854, 7.152, 9.11], [8.968, 3.8, 11.41], [7.365, 2.613, 7.785], [5.18, 4.635, 11.647], [4.688, 10.034, 8.127], [3.49, 9.265, 10.45], [0.623, 6.561, 12.371], [0.851, 8.21, 10.358], [4.056, 0.045, 12.713], [10.065, 7.369, 8.107], [2.804, 2.816, 5.507], [7.881, 3.848, 8.703], [4.688, 1.053, 10.32], [7.666, 1.33, 11.93], [1.689, 9.894, 7.518], [1.978, 3.761, 7.784], [10.451, 4.21, 11.874], [6.201, 6.753, 10.53], [3.549, 8.567, 6.238], [7.71, 10.076, 8.174], [3.604, 9.12, 12.084], [1.048, 5.316, 11.435], [2.926, 2.761, 8.653], [8.186, 3.61, 5.488], [1.425, 3.113, 6.398], [6.036, 9.326, 10.42], [8.64, 9.163, 12.071], [8.162, 0.042, 12.736], [6.119, 8.061, 11.448], [8.578, 2.585, 12.377], [6.159, 1.681, 12.349], [0.831, 8.122, 11.98], [9.304, 6.249, 5.745], [7.235, 2.443, 6.163], [7.643, 9.903, 6.564], [7.726, 0.898, 5.872], [8.946, 3.442, 9.855], [2.532, 4.907, 11.875], [0.268, 4.088, 5.828], [0.856, 7.983, 5.929], [8.348, 4.854, 25.459], [9.438, 8.337, 21.87], [1.804, 3.101, 25.083], [0.466, 4.748, 18.091], [8.346, 1.354, 25.455], [0.332, 10.102, 23.698], [9.718, 8.351, 23.984], [4.135, 1.378, 21.88], [9.329, 7.859, 15.491], [0.33, 3.103, 23.696], [5.36, 8.306, 20.077], [6.864, 1.306, 21.538], [9.583, 4.869, 21.815], [3.055, 10.109, 23.5], [9.052, 4.23, 19.546], [1.804, 10.102, 25.086], [1.804, 6.6, 25.079], [7.055, 6.602, 25.087], [3.05, 6.357, 17.054], [2.655, 3.09, 21.449], [4.47, 8.354, 23.982], [2.803, 10.097, 21.362], [3.098, 8.354, 25.452], [8.083, 10.166, 21.346], [7.987, 6.683, 21.36], [6.77, 10.174, 19.391], [7.051, 3.101, 25.084], [1.685, 8.326, 21.553], [8.072, 3.034, 21.188], [9.31, 3.007, 17.867], [0.656, 1.353, 25.512], [5.317, 4.678, 18.037], [3.099, 4.851, 25.45], [9.718, 1.352, 23.984], [0.168, 1.139, 20.009], [5.907, 8.356, 25.512], [5.58, 3.101, 23.694], [4.207, 8.331, 21.825], [6.905, 8.489, 21.454], [4.186, 4.855, 21.852], [5.312, 1.473, 20.175], [3.057, 6.604, 23.496], [6.593, 6.613, 19.824], [5.583, 6.604, 23.697], [4.466, 1.351, 23.984], [0.657, 4.855, 25.509], [9.46, 6.66, 19.976], [8.306, 10.102, 23.501], [7.054, 10.102, 25.084], [9.716, 4.852, 23.984], [8.349, 8.352, 25.457], [5.449, 4.889, 20.2], [0.658, 8.349, 25.51], [2.824, 6.598, 21.42], [0.229, 8.333, 20.127], [0.408, 1.811, 18.084], [1.349, 6.414, 19.862], [0.837, 3.259, 20.22], [7.006, 4.863, 21.596], [8.305, 6.602, 23.501], [0.333, 6.601, 23.69], [5.906, 4.852, 25.509], [9.457, 1.37, 21.841], [1.627, 4.92, 21.704], [4.469, 4.852, 23.98], [5.904, 1.351, 25.51], [3.052, 3.098, 23.497], [3.097, 1.354, 25.46], [3.922, 3.065, 19.929], [8.302, 3.106, 23.5], [4.116, 6.6, 19.923], [5.585, 10.103, 23.691], [1.237, 4.403, 16.45], [4.243, 7.496, 16.597], [0.266, 8.131, 18.014], [8.65, 9.922, 17.378], [3.516, 8.706, 15.616], [5.704, 3.662, 15.398], [9.986, 8.992, 16.667], [4.231, 10.144, 19.958], [6.196, 4.818, 16.534], [10.297, 3.457, 15.902], [9.229, 5.635, 14.426], [0.172, 5.015, 20.252], [6.872, 0.46, 17.582], [6.276, 10.078, 16.27], [6.489, 3.145, 19.879], [2.731, 0.71, 17.17], [7.967, 4.682, 16.754], [4.874, 8.351, 18.02], [9.496, 9.932, 19.944], [8.767, 1.891, 19.511], [1.505, 10.046, 19.67], [7.811, 1.898, 16.979], [1.656, 1.303, 21.488], [5.71, 6.501, 15.832], [1.176, 5.669, 15.252], [5.32, 1.328, 18.038], [2.629, 3.369, 16.363], [0.671, 10.042, 15.945]]}, "structure_after_r2SCAN": {"cell_angstrom": [10.5, 10.5, 31.0], "elements": "O O O Si O O Si Si O O O O O O Si O O Si Si O O O Si O O Si Si Si Si O O O Si Si O O O O O O O O O Si O Si O O O O O O Si Si Si O Si O Si O Si O O Si O Si Si O O O O O O O Hf O O O Hf O O O Hf O O O O Hf Hf Hf O Hf Hf Hf O Hf Hf O Hf O Hf Hf O O O Hf Hf O O O O O Hf O O O Hf O O O Hf Hf O Hf O Hf Hf O O O O O O O O O Hf O O O O O O O Mo Mo O O O O Mo O Mo O Ba Mo Mo O O Ba O O O O O O O O O O O O", "tags": "0010101110110011100001100000111101010111100011001100110001111111000011002121222112111212221121211121112122122111121222122221211111122211222212121111111111111111111111111111", "positions_angstrom": [[1.993, 1.491, 9.082], [4.124, 2.274, 7.686], [2.189, 8.604, 12.624], [9.264, 4.665, 6.161], [8.818, 9.239, 10.464], [5.684, 2.677, 5.654], [4.717, 10.037, 9.727], [3.724, 3.969, 11.407], [7.886, 1.095, 10.329], [8.797, 4.752, 7.716], [7.484, 8.076, 12.352], [0.888, 5.698, 9.846], [2.145, 7.383, 8.146], [10.11, 0.345, 8.838], [6.444, 5.226, 10.827], [10.098, 8.868, 12.664], [3.512, 3.632, 9.849], [0.971, 0.713, 8.075], [4.201, 2.12, 6.08], [4.209, 0.537, 5.718], [8.827, 8.846, 6.171], [3.673, 2.598, 12.242], [8.64, 10.463, 9.429], [0.707, 1.694, 6.792], [6.186, 9.282, 6.15], [2.077, 8.446, 6.913], [9.853, 7.606, 6.481], [4.667, 9.713, 6.538], [4.61, 1.333, 11.923], [4.811, 8.052, 12.384], [7.855, 4.996, 11.65], [6.603, 4.533, 9.376], [0.854, 7.152, 9.11], [8.963, 3.798, 11.406], [7.365, 2.613, 7.785], [5.177, 4.644, 11.616], [4.688, 10.034, 8.127], [3.497, 9.232, 10.445], [0.554, 6.556, 12.33], [0.849, 8.214, 10.343], [4.011, 0.047, 12.679], [10.065, 7.369, 8.107], [2.804, 2.816, 5.507], [7.881, 3.848, 8.703], [4.643, 1.053, 10.302], [7.644, 1.333, 11.933], [1.689, 9.894, 7.518], [1.978, 3.761, 7.784], [10.459, 4.176, 11.834], [6.207, 6.771, 10.525], [3.549, 8.567, 6.238], [7.71, 10.076, 8.174], [3.601, 9.098, 12.091], [1.027, 5.313, 11.426], [2.926, 2.761, 8.653], [8.186, 3.61, 5.488], [1.425, 3.113, 6.398], [6.038, 9.343, 10.422], [8.647, 9.175, 12.083], [8.151, 0.05, 12.734], [6.13, 8.076, 11.45], [8.548, 2.594, 12.367], [6.13, 1.671, 12.315], [0.821, 8.11, 11.972], [9.304, 6.249, 5.745], [7.235, 2.443, 6.163], [7.643, 9.903, 6.564], [7.726, 0.898, 5.872], [8.939, 3.433, 9.847], [2.525, 4.941, 11.847], [0.268, 4.088, 5.828], [0.856, 7.983, 5.929], [8.163, 5.062, 25.318], [9.267, 8.516, 21.714], [1.619, 3.309, 24.942], [0.332, 4.924, 17.99], [8.161, 1.563, 25.314], [0.147, 10.31, 23.557], [9.534, 8.56, 23.844], [3.946, 1.581, 21.731], [9.206, 7.967, 15.318], [0.145, 3.312, 23.555], [5.213, 8.512, 19.931], [6.666, 1.475, 21.367], [9.391, 5.104, 21.674], [2.87, 10.317, 23.359], [8.872, 4.381, 19.444], [1.619, 10.31, 24.945], [1.62, 6.809, 24.938], [6.87, 6.81, 24.946], [2.979, 6.572, 16.826], [2.458, 3.279, 21.322], [4.286, 8.562, 23.841], [2.639, 10.297, 21.23], [2.914, 8.562, 25.311], [7.906, 10.358, 21.212], [7.839, 6.857, 21.215], [6.598, 10.27, 19.185], [6.866, 3.309, 24.943], [1.512, 8.535, 21.411], [7.885, 3.239, 21.057], [9.04, 3.133, 17.794], [0.471, 1.561, 25.371], [5.094, 4.854, 17.906], [2.914, 5.059, 25.309], [9.533, 1.56, 23.843], [-0.016, 1.328, 19.898], [5.722, 8.564, 25.371], [5.395, 3.309, 23.553], [4.035, 8.546, 21.671], [6.737, 8.685, 21.312], [3.985, 5.06, 21.697], [5.113, 1.698, 20.035], [2.872, 6.812, 23.355], [6.444, 6.808, 19.676], [5.398, 6.812, 23.556], [4.281, 1.559, 23.843], [0.472, 5.063, 25.368], [9.314, 6.821, 19.814], [8.121, 10.31, 23.36], [6.869, 10.31, 24.943], [9.531, 5.061, 23.844], [8.164, 8.56, 25.316], [5.276, 5.107, 20.075], [0.473, 8.558, 25.369], [2.663, 6.812, 21.278], [0.054, 8.514, 19.997], [0.184, 1.988, 17.977], [1.205, 6.619, 19.718], [0.672, 3.437, 20.103], [6.81, 5.064, 21.468], [8.12, 6.81, 23.36], [0.148, 6.81, 23.549], [5.721, 5.06, 25.368], [9.265, 1.584, 21.696], [1.419, 5.134, 21.569], [4.284, 5.06, 23.839], [5.72, 1.56, 25.369], [2.867, 3.306, 23.356], [2.912, 1.562, 25.319], [3.716, 3.251, 19.79], [8.117, 3.314, 23.359], [3.96, 6.819, 19.776], [5.4, 10.311, 23.55], [1.03, 4.374, 16.393], [4.183, 7.688, 16.388], [0.129, 8.374, 17.858], [8.423, 10.03, 17.163], [3.455, 8.864, 15.362], [5.475, 3.771, 15.292], [9.802, 9.155, 16.496], [4.056, 10.349, 19.794], [5.983, 4.938, 16.412], [10.044, 3.524, 15.816], [9.082, 5.693, 14.47], [0.04, 5.209, 20.13], [6.643, 0.592, 17.427], [6.028, 10.256, 16.087], [6.299, 3.358, 19.739], [2.537, 0.714, 17.188], [7.748, 4.78, 16.665], [4.741, 8.532, 17.843], [9.328, 10.112, 19.811], [8.519, 2.003, 19.383], [1.341, 10.259, 19.532], [7.596, 2.021, 16.835], [1.468, 1.484, 21.38], [5.621, 6.615, 15.636], [1.057, 5.62, 15.166], [5.129, 1.501, 17.906], [2.41, 3.33, 16.323], [0.442, 10.237, 15.754]]}, "run_times": ["melt and quench of 2 cells with the learned potential PET-MAD, 64 runs (172 atoms): 2,215 to 5,011 s each on 4 vCPUs (AMD EPYC, Intel Xeon).", "r²SCAN relaxation, 128 runs (172 atoms): 112 to 2,247 s each on 16 vCPUs (AMD EPYC, Intel Xeon).", "HSE06 single point, 4 runs (172 atoms): 556 to 752 s each on 16 vCPUs (AMD EPYC, Intel Xeon)."]}